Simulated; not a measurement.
{"material": "TiAl(101) on Ti-ended Ti₃AlC₂(0001) (312 MAX structure)", "family": "metal films on conducting carbides and nitrides", "design": {"metal": "TiAl(101)", "substrate": "Ti3AlC2(0001):Ti"}, "interface": "TiAl(101) on Ti-ended Ti₃AlC₂(0001) (312 MAX structure)", "metal_structure": "L1₀", "model": "A clean film on a clean face, at 0 K. It is strained to a common cell with at least six of its atoms to a layer, and never to a smaller one or a multiple of that, even where the two lattices match, so it usually meets the face at many different sites. The work of adhesion is the work to part them, or twice the metal's surface energy if that is less. The contact angle follows from it by the Young–Dupré equation.", "method": "r²SCAN+rVV10 with PAW at 450 eV, in the DFT code. The learned potential PET-MAD searched for the face's reconstruction and the film's placing, and DFT relaxed the lowest that it found, with the ceramic's lower half held and the film's outer layers rigid. There is no dipole correction. Each material's crystal and surface energy, and an insulator's band edges, were calculated once beforehand, and aren't among this design's timed runs.", "check_against_measurements": {"summary": "The work of adhesion was compared with published wetting, mostly read at second hand (Samsonov 1980, Xiao 1996, Nicholas 1998, Frage 2002, and others). Nearly all is of liquid drops, whose works were divided by 0.78, the median ratio of the liquids' measured tensions to the calculated surface energies. Only six pairs on these crystals were scored, too few for a verdict. Changes between Ag, Cu, Co and Ni on TiN were 0.89 J/m² off, against 1.68 for predicting none. The one change of substrate was 2.7 J/m² off, against a single doubtful angle for Co on ZrN, so the least change is supported only for a change of metal. On TiN and TiC, Ag, Cu, Co and Sn came out 0.5 to 1.2 J/m² too high. Pairs that reacted in the laboratory or were disputed were left out, though some are allowed here, such as Co on TiC. The angle was not scored, and the height is unchecked. Those six are all on the rock salt structure. Two that were found later, Cu on Mo₂C and Ag on Ti₂SnC, were missed by 0.1 and 0.2 J/m². The second was calculated to wet fully, so its value is just twice silver's surface energy. The other structures are unchecked, as are films of Sb, Bi and compounds.", "properties": {"work of adhesion": {"bar": "missed, with an error in a change of 1.30 J/m² where at most 0.45 was allowed, on 4 independent changes where 8 were needed", "least_change_taken_as_resolved": "1.5 J/m²"}}}, "warnings": ["This face's ending names its highest atoms, or an ionic crystal's highest cation, which needn't make up its whole outer plane.", "The film is perfectly ordered, and none of its elements is let gather at a face. Its contact angle is only formal."], "work_of_adhesion_J_per_m2": 4.02, "work_to_part_J_per_m2": 4.02, "work_to_part_before_sides_relax_J_per_m2": 4.08, "work_to_part_by_PET_MAD_J_per_m2": 3.62, "given_back_as_sides_relax_J_per_m2": {"film": 0.03, "ceramic": 0.03}, "contact_angle_degrees": 15, "metal_surface_energy_J_per_m2": 2.05, "ceramic_surface_energy_mean_of_both_faces_J_per_m2": 2.29, "first_layer_above_highest_ceramic_atom_angstrom": 2.48, "first_layer_to_nearest_ceramic_atom": {"Al–Ti": {"least_angstrom": 2.79, "mean_angstrom": 2.81, "film_atoms": 6, "film_atoms_near_the_least": 6, "near_means_within_angstrom": 0.35}, "Al–C": {"least_angstrom": 3.55, "mean_angstrom": 3.63, "film_atoms": 6, "film_atoms_near_the_least": 6, "near_means_within_angstrom": 0.35}, "Al–Al": {"least_angstrom": 9.4, "mean_angstrom": 9.48, "film_atoms": 6, "film_atoms_near_the_least": 6, "near_means_within_angstrom": 0.35}, "Ti–Ti": {"least_angstrom": 2.65, "mean_angstrom": 2.76, "film_atoms": 6, "film_atoms_near_the_least": 6, "near_means_within_angstrom": 0.35}, "Ti–C": {"least_angstrom": 3.76, "mean_angstrom": 3.86, "film_atoms": 6, "film_atoms_near_the_least": 6, "near_means_within_angstrom": 0.35}, "Ti–Al": {"least_angstrom": 9.64, "mean_angstrom": 9.69, "film_atoms": 6, "film_atoms_near_the_least": 6, "near_means_within_angstrom": 0.35}}, "in_the_top_angstrom_of_a_cell_of_the_bare_face": "1 Ti", "area_angstrom2": 81.3, "film_principal_strains": [0.0352, -0.0544], "angle_as_laid_between_film_shortest_in_plane_bond_and_face_shortest_repeat_degrees": 30.0, "k_mesh": [5, 2, 1], "crystals": ["Ti₃AlC₂ is indexed in P63/mmc, with a = 3.064 Å, c = 18.600 Å, as DFT relaxed it. It started from the Materials Project's entry mp-3747, which PET-MAD relaxed first.", "TiAl is indexed in P4/mmm, with a = 2.806 Å, c = 4.057 Å, as DFT relaxed it. It started from the Materials Project's entry mp-1953, which PET-MAD relaxed first."], "structure_relaxed_by_PET_MAD": {"cell_angstrom": [[4.596, -2.653, 0.0], [7.66, 13.267, 0.0], [0.0, 0.0, 36.788]], "elements": ["Ti", "Ti", "Ti", "Ti", "Ti", "Ti", "Ti", "Ti", "Ti", "Ti", "C", "C", "C", "C", "C", "C", "C", "C", "C", "C", "Ti", "Ti", "Ti", "Ti", "Ti", "Ti", "Ti", "Ti", "Ti", "Ti", "C", "C", "C", "C", "C", "C", "C", "C", "C", "C", "Ti", "Ti", "Ti", "Ti", "Ti", "Ti", "Ti", "Ti", "Ti", "Ti", "Al", "Al", "Al", "Al", "Al", "Al", "Al", "Al", "Al", "Al", "Ti", "Ti", "Ti", "Ti", "Ti", "Ti", "Ti", "Ti", "Ti", "Ti", "C", "C", "C", "C", "C", "C", "C", "C", "C", "C", "Ti", "Ti", "Ti", "Ti", "Ti", "Ti", "Ti", "Ti", "Ti", "Ti", "C", "C", "C", "C", "C", "C", "C", "C", "C", "C", "Ti", "Ti", "Ti", "Ti", "Ti", "Ti", "Ti", "Ti", "Ti", "Ti", "Al", "Al", "Al", "Al", "Al", "Al", "Al", "Al", "Al", "Al", "Ti", "Ti", "Ti", "Ti", "Ti", "Ti", "Al", "Al", "Al", "Al", "Al", "Al", "Ti", "Ti", "Ti", "Ti", "Ti", "Ti", "Al", "Al", "Al", "Al", "Al", "Al", "Ti", "Ti", "Ti", "Ti", "Ti", "Ti", "Al", "Al", "Al", "Al", "Al", "Al", "Ti", "Ti", "Ti", "Ti", "Ti", "Ti", "Al", "Al", "Al", "Al", "Al", "Al"], "positions_angstrom": [[7.683, 6.226, 21.819], [6.13, 8.833, 21.812], [6.136, 3.537, 21.819], [4.576, 6.154, 21.832], [4.584, 0.848, 21.759], [3.055, 3.522, 21.84], [3.047, -1.811, 21.801], [1.553, 0.909, 21.811], [9.197, 8.852, 21.857], [7.688, 11.531, 21.749], [9.211, 7.081, 20.737], [7.662, 9.732, 20.743], [7.659, 4.428, 20.751], [6.117, 7.07, 20.746], [6.122, 1.764, 20.738], [4.599, 4.4, 20.743], [4.593, -0.91, 20.723], [3.062, 1.769, 20.712], [10.716, 9.723, 20.708], [1.551, -0.873, 20.711], [6.128, 10.613, 19.431], [9.194, 10.603, 19.419], [4.596, 7.951, 19.444], [7.664, 7.96, 19.451], [3.064, 5.303, 19.453], [6.133, 5.308, 19.445], [1.538, 2.651, 19.42], [4.597, 2.65, 19.432], [0.004, -0.001, 19.417], [3.065, -0.005, 19.419], [7.659, 6.187, 18.143], [6.128, 8.838, 18.138], [6.131, 3.536, 18.14], [4.596, 6.188, 18.143], [4.598, 0.882, 18.123], [3.065, 3.537, 18.134], [3.065, -1.775, 18.121], [1.534, 0.882, 18.121], [9.19, 8.839, 18.132], [7.66, 11.492, 18.122], [9.189, 7.069, 17.062], [7.656, 9.721, 17.054], [7.66, 4.419, 17.064], [6.127, 7.071, 17.064], [6.13, 1.77, 17.056], [4.597, 4.422, 17.063], [4.596, -0.887, 17.046], [3.066, 1.768, 17.049], [10.722, 9.722, 17.048], [1.531, -0.889, 17.046], [6.123, 10.609, 14.766], [9.189, 10.61, 14.764], [4.594, 7.959, 14.77], [7.657, 7.956, 14.768], [3.065, 5.31, 14.769], [6.127, 5.308, 14.77], [1.533, 2.657, 14.764], [4.597, 2.658, 14.766], [-0.002, -0.0, 14.762], [3.063, 0.001, 14.763], [9.192, 7.076, 12.473], [7.66, 9.729, 12.473], [7.66, 4.422, 12.473], [6.128, 7.076, 12.473], [6.128, 1.769, 12.473], [4.596, 4.422, 12.473], [4.596, -0.884, 12.473], [3.064, 1.769, 12.473], [10.724, 9.729, 12.473], [1.532, -0.884, 12.473], [7.66, 6.191, 11.401], [6.128, 8.845, 11.401], [6.128, 3.538, 11.401], [4.596, 6.191, 11.401], [4.596, 0.884, 11.401], [3.064, 3.538, 11.401], [3.064, -1.769, 11.401], [1.532, 0.884, 11.401], [9.192, 8.845, 11.401], [7.66, 11.498, 11.401], [10.724, 7.96, 10.104], [9.192, 10.614, 10.104], [9.192, 5.307, 10.104], [7.66, 7.96, 10.104], [7.66, 2.653, 10.104], [6.128, 5.307, 10.104], [6.128, 0.0, 10.104], [4.596, 2.653, 10.104], [4.596, -2.653, 10.104], [3.064, 0.0, 10.104], [9.192, 7.076, 8.824], [7.66, 9.729, 8.824], [7.66, 4.422, 8.824], [6.128, 7.076, 8.824], [6.128, 1.769, 8.824], [4.596, 4.422, 8.824], [4.596, -0.884, 8.824], [3.064, 1.769, 8.824], [10.724, 9.729, 8.824], [1.532, -0.884, 8.824], [7.66, 6.191, 7.735], [6.128, 8.845, 7.735], [6.128, 3.538, 7.735], [4.596, 6.191, 7.735], [4.596, 0.884, 7.735], [3.064, 3.538, 7.735], [3.064, -1.769, 7.735], [1.532, 0.884, 7.735], [9.192, 8.845, 7.735], [7.66, 11.498, 7.735], [10.723, 7.96, 5.5], [9.192, 10.614, 5.5], [9.192, 5.307, 5.5], [7.66, 7.96, 5.5], [7.66, 2.653, 5.5], [6.128, 5.307, 5.5], [6.128, -0.0, 5.5], [4.596, 2.653, 5.5], [12.255, 10.614, 5.5], [3.064, -0.0, 5.5], [14.903, 18.709, 24.414], [12.435, 14.419, 24.404], [17.514, 23.231, 24.394], [17.28, 17.518, 24.419], [14.665, 12.988, 24.392], [19.768, 21.815, 24.398], [14.849, 15.881, 24.247], [12.262, 11.449, 24.229], [17.335, 20.321, 24.259], [12.494, 17.231, 24.262], [9.963, 12.798, 24.232], [15.098, 21.609, 24.244], [13.171, 15.69, 26.651], [10.622, 11.271, 26.64], [15.72, 20.104, 26.65], [15.469, 14.361, 26.644], [12.913, 9.934, 26.638], [18.025, 18.789, 26.652], [15.595, 17.233, 26.657], [13.04, 12.813, 26.644], [18.143, 21.66, 26.652], [13.292, 18.564, 26.658], [10.743, 14.139, 26.642], [15.852, 22.982, 26.652], [13.966, 17.063, 28.981], [11.412, 12.641, 28.981], [16.519, 21.486, 28.981], [16.264, 15.737, 28.981], [13.71, 11.314, 28.981], [18.817, 20.159, 28.981], [16.391, 18.611, 28.981], [13.838, 14.189, 28.981], [18.944, 23.033, 28.981], [14.093, 19.938, 28.981], [11.54, 15.515, 28.981], [16.646, 24.36, 28.981], [14.792, 18.494, 31.288], [12.238, 14.072, 31.288], [17.345, 22.917, 31.288], [17.09, 17.168, 31.288], [14.536, 12.745, 31.288], [19.643, 21.59, 31.288], [14.664, 15.62, 31.288], [12.111, 11.197, 31.288], [17.217, 20.042, 31.288], [12.366, 16.946, 31.288], [9.813, 12.524, 31.288], [14.92, 21.369, 31.288]]}, "structure_relaxed_by_DFT": {"cell_angstrom": [[4.596, -2.653, 0.0], [7.66, 13.267, 0.0], [0.0, 0.0, 36.788]], "elements": ["Ti", "Ti", "Ti", "Ti", "Ti", "Ti", "Ti", "Ti", "Ti", "Ti", "C", "C", "C", "C", "C", "C", "C", "C", "C", "C", "Ti", "Ti", "Ti", "Ti", "Ti", "Ti", "Ti", "Ti", "Ti", "Ti", "C", "C", "C", "C", "C", "C", "C", "C", "C", "C", "Ti", "Ti", "Ti", "Ti", "Ti", "Ti", "Ti", "Ti", "Ti", "Ti", "Al", "Al", "Al", "Al", "Al", "Al", "Al", "Al", "Al", "Al", "Ti", "Ti", "Ti", "Ti", "Ti", "Ti", "Ti", "Ti", "Ti", "Ti", "C", "C", "C", "C", "C", "C", "C", "C", "C", "C", "Ti", "Ti", "Ti", "Ti", "Ti", "Ti", "Ti", "Ti", "Ti", "Ti", "C", "C", "C", "C", "C", "C", "C", "C", "C", "C", "Ti", "Ti", "Ti", "Ti", "Ti", "Ti", "Ti", "Ti", "Ti", "Ti", "Al", "Al", "Al", "Al", "Al", "Al", "Al", "Al", "Al", "Al", "Ti", "Ti", "Ti", "Ti", "Ti", "Ti", "Al", "Al", "Al", "Al", "Al", "Al", "Ti", "Ti", "Ti", "Ti", "Ti", "Ti", "Al", "Al", "Al", "Al", "Al", "Al", "Ti", "Ti", "Ti", "Ti", "Ti", "Ti", "Al", "Al", "Al", "Al", "Al", "Al", "Ti", "Ti", "Ti", "Ti", "Ti", "Ti", "Al", "Al", "Al", "Al", "Al", "Al"], "positions_angstrom": [[7.651, 6.223, 21.766], [6.118, 8.834, 21.756], [6.133, 3.551, 21.765], [4.561, 6.168, 21.786], [4.583, 0.882, 21.736], [3.04, 3.533, 21.776], [3.038, -1.797, 21.777], [1.536, 0.914, 21.791], [9.17, 8.848, 21.798], [7.656, 11.517, 21.735], [9.187, 7.08, 20.707], [7.644, 9.735, 20.694], [7.646, 4.431, 20.699], [6.104, 7.077, 20.695], [6.112, 1.774, 20.687], [4.586, 4.417, 20.709], [4.58, -0.885, 20.703], [3.052, 1.772, 20.686], [10.706, 9.729, 20.689], [1.524, -0.876, 20.702], [6.117, 10.618, 19.404], [9.178, 10.613, 19.402], [4.58, 7.958, 19.409], [7.647, 7.966, 19.408], [3.05, 5.308, 19.408], [6.116, 5.315, 19.409], [1.52, 2.657, 19.4], [4.585, 2.655, 19.401], [-0.01, 0.006, 19.404], [3.052, -0.001, 19.404], [7.648, 6.194, 18.119], [6.116, 8.846, 18.115], [6.117, 3.54, 18.115], [4.584, 6.194, 18.118], [4.585, 0.887, 18.109], [3.053, 3.541, 18.116], [3.053, -1.767, 18.116], [1.52, 0.886, 18.117], [9.179, 8.846, 18.119], [7.649, 11.501, 18.111], [9.18, 7.077, 17.043], [7.648, 9.731, 17.038], [7.648, 4.425, 17.041], [6.116, 7.079, 17.04], [6.117, 1.772, 17.036], [4.586, 4.426, 17.042], [4.585, -0.883, 17.037], [3.052, 1.77, 17.036], [10.713, 9.732, 17.038], [1.522, -0.883, 17.038], [6.123, 10.614, 14.758], [9.187, 10.613, 14.757], [4.591, 7.96, 14.758], [7.656, 7.96, 14.758], [3.061, 5.309, 14.757], [6.124, 5.308, 14.758], [1.527, 2.654, 14.756], [4.592, 2.655, 14.757], [-0.004, 0.0, 14.757], [3.059, 0.0, 14.757], [9.192, 7.076, 12.473], [7.66, 9.729, 12.473], [7.66, 4.422, 12.473], [6.128, 7.076, 12.473], [6.128, 1.769, 12.473], [4.596, 4.422, 12.473], [4.596, -0.884, 12.473], [3.064, 1.769, 12.473], [10.724, 9.729, 12.473], [1.532, -0.884, 12.473], [7.66, 6.191, 11.401], [6.128, 8.845, 11.401], [6.128, 3.538, 11.401], [4.596, 6.191, 11.401], [4.596, 0.884, 11.401], [3.064, 3.538, 11.401], [3.064, -1.769, 11.401], [1.532, 0.884, 11.401], [9.192, 8.845, 11.401], [7.66, 11.498, 11.401], [10.724, 7.96, 10.104], [9.192, 10.614, 10.104], [9.192, 5.307, 10.104], [7.66, 7.96, 10.104], [7.66, 2.653, 10.104], [6.128, 5.307, 10.104], [6.128, 0.0, 10.104], [4.596, 2.653, 10.104], [4.596, -2.653, 10.104], [3.064, 0.0, 10.104], [9.192, 7.076, 8.824], [7.66, 9.729, 8.824], [7.66, 4.422, 8.824], [6.128, 7.076, 8.824], [6.128, 1.769, 8.824], [4.596, 4.422, 8.824], [4.596, -0.884, 8.824], [3.064, 1.769, 8.824], [10.724, 9.729, 8.824], [1.532, -0.884, 8.824], [7.66, 6.191, 7.735], [6.128, 8.845, 7.735], [6.128, 3.538, 7.735], [4.596, 6.191, 7.735], [4.596, 0.884, 7.735], [3.064, 3.538, 7.735], [3.064, -1.769, 7.735], [1.532, 0.884, 7.735], [9.192, 8.845, 7.735], [7.66, 11.498, 7.735], [10.723, 7.96, 5.5], [9.192, 10.614, 5.5], [9.192, 5.307, 5.5], [7.66, 7.96, 5.5], [7.66, 2.653, 5.5], [6.128, 5.307, 5.5], [6.128, -0.0, 5.5], [4.596, 2.653, 5.5], [12.255, 10.614, 5.5], [3.064, -0.0, 5.5], [14.917, 18.659, 24.363], [12.416, 14.331, 24.379], [17.528, 23.197, 24.36], [17.299, 17.469, 24.38], [14.67, 12.96, 24.348], [19.791, 21.785, 24.374], [14.842, 15.834, 24.16], [12.264, 11.405, 24.197], [17.35, 20.29, 24.219], [12.494, 17.173, 24.212], [9.959, 12.765, 24.207], [15.103, 21.567, 24.153], [13.2, 15.699, 26.605], [10.652, 11.286, 26.616], [15.747, 20.11, 26.611], [15.496, 14.374, 26.613], [12.938, 9.938, 26.612], [18.059, 18.804, 26.607], [15.627, 17.238, 26.617], [13.067, 12.818, 26.617], [18.172, 21.664, 26.614], [13.322, 18.567, 26.618], [10.771, 14.147, 26.613], [15.88, 22.986, 26.616], [13.993, 17.074, 28.933], [11.44, 12.652, 28.933], [16.546, 21.497, 28.933], [16.291, 15.748, 28.933], [13.738, 11.325, 28.933], [18.844, 20.17, 28.933], [16.419, 18.622, 28.933], [13.866, 14.2, 28.933], [18.972, 23.044, 28.933], [14.121, 19.949, 28.933], [11.568, 15.526, 28.933], [16.674, 24.371, 28.933], [14.819, 18.505, 31.241], [12.266, 14.083, 31.241], [17.373, 22.928, 31.241], [17.117, 17.179, 31.241], [14.564, 12.756, 31.241], [19.671, 21.601, 31.241], [14.692, 15.631, 31.241], [12.138, 11.208, 31.241], [17.245, 20.053, 31.241], [12.394, 16.958, 31.241], [9.841, 12.535, 31.241], [14.947, 21.38, 31.241]]}, "run_times": ["search of a film's placings with PET-MAD (168 atoms): 106 s on 16 vCPUs (AMD EPYC).", "r²SCAN+rVV10 relaxation of a slab, 5 runs (48 to 168 atoms): 40 to 584 s each on 16 vCPUs (AMD EPYC, Intel Xeon)."]}